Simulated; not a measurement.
{"formula": "Ce5Fe2B6", "space_group": "R-3m", "property": "relaxed structure and formation energy", "method": {"name": "r²SCAN", "program": "dft", "known_error": "On magnetic metals in our tests, it missed measured formation enthalpies by 0.08 eV per atom and volumes by 2% on average."}, "notes": ["A learned potential took the relaxation's first steps, and DFT finished it. No distortion of lower symmetry was looked for, except any that an order of spins or orbitals brings, so the crystal may be unstable against one.", "The hull is built from a list of measured and predicted phases of these elements, in the same method. Most of those were relaxed by a learned potential and then loosely by DFT, which in a few left the potential's cell as it was.", "In our tests the cohesive energies of 22 transition metals missed by 0.4 eV per atom on average, and a compound carries its elements' errors in proportion.", "The states at the Fermi level are averaged over about 0.1 eV.", "A label such as Ce1 counts that element's sites, in the structure's order.", "Our list of phases has no other structure of this formula, so none was compared.", "r²SCAN leaves the 4f electron of trivalent Ce at the Fermi level, which can make an insulator a metal. A partly filled 4f shell has several states in r²SCAN, and a calculation can end in one that is up to 0.1 eV per atom above the lowest. r²SCAN puts the magnetic metals Cr, Fe and Co too low in energy beside many of their compounds, so one that has been made can seem unstable, most of all where that element is among its competing phases. In our tests, the formation energies of CoSb, Co₂P, Zr₂Co, HfCo₂, FeGe, FeSi and Cr₃Si lay about 0.1 to 0.2 eV per atom above measured ones, but those of Pt's alloys with Cr or Fe (CrPt₃, FePt, FePt₃ and Fe₃Pt) lay about as far below.", "r²SCAN can give a metal moments that are too large, or that the real one lacks, and can choose the wrong order.", "The moment on Ce is the spin alone, without the orbital moment, which opposes the spin and is usually larger."], "caution": "Some of these results are doubtful; see the notes after them.", "values": {"formation_energy_eV_per_atom": -0.393, "energy_above_hull_meV_per_atom": 0, "cohesive_energy_eV_per_atom": 5.5, "band_gap_eV": 0.0, "states_at_fermi_level_per_eV_per_atom": 0.93, "unenhanced_sommerfeld_coefficient_mJ_per_K2_per_mol_of_atoms": 2.19, "density_g_per_cm3": 7.2, "volume_Å3_per_atom": 15.56, "magnetic_order": "ferrimagnetic", "kind_of_order_is_decided_in_this_method": false, "net_moment_μB_per_formula_unit": 0.85, "dimensions_of_bonding": 3, "is_polar": false, "nearest_neighbours_Å": {"B–B": 1.77, "Fe–B": 2.14, "Ce–B": 2.72, "Ce–Fe": 2.94}, "neighbours": {"Ce1": "2 Fe at 2.94 Å (180° apart) and 12 Ce (6 at 3.69 and 6 at 3.70 Å)", "Ce2": "6 B at 2.74 Å, 6 Ce (3 at 3.07 and 3 at 3.69 Å) and 4 Fe (3 at 3.20 and 1 at 3.28 Å)", "Ce3": "6 B at 2.72 Å, 6 Ce (3 at 3.07 and 3 at 3.70 Å) and 3 Fe at 3.19 Å", "Fe": "6 B at 2.14 Å and 8 Ce at 2.94 to 3.28 Å", "B": "3 B (2 at 1.77 and 1 at 1.79 Å), 2 Fe at 2.14 Å and 4 Ce (2 at 2.72 and 2 at 2.74 Å)"}, "shortest_distances_of_other_pairs_Å": {"Fe–Fe": 3.89}, "lowest_mixture_of_other_formulas": [{"formula": "CeB4", "space_group": "P4/mbm", "share_of_atoms": 0.577, "formation_energy_eV_per_atom": -0.666, "structure_is_from": "the Materials Project"}, {"formula": "Ce", "share_of_atoms": 0.269}, {"formula": "Fe", "share_of_atoms": 0.154}], "energy_above_that_mixture_meV_per_atom": -9}, "structure": {"cell": {"a": 5.317, "c": 24.791}, "sites": [["Ce", "3a", 0, 0, 0], ["Ce", "6c", 0, 0, 0.2507], ["Ce", "6c", 0, 0, 0.4165], ["Fe", "6c", 0, 0, 0.1185], ["B", "18g", 0.3321, 0, 0.5]], "relaxed_in": "r²SCAN", "before_relaxation": {"source": "a calculated one from the Materials Project", "space_group": "R-3m", "cell": {"a": 5.314, "c": 23.874}, "sites": [["Ce", "3a", 0, 0, 0], ["Ce", "6c", 0, 0, 0.2528], ["Ce", "6c", 0, 0, 0.4142], ["Fe", "6c", 0, 0, 0.1168], ["B", "18g", 0.3318, 0, 0.5]]}}, "notes_on_the_results": {"notes": ["The formation energy is relative to fcc Ce, ferromagnetic bcc Fe and α-rhombohedral B.", "The relaxed crystal is itself among the listed phases, one from the Materials Project, and the Materials Project or the COD lists a sample in its space group.", "The magnetic order is undecided, since most of the net moment is that of Ce spins, alone or in chains or layers, on which the other spins' couplings largely cancel, and no order was obtained that differs only in that these alternate.", "In its magnetic order, a distortion shifts atoms by up to 0.02 Å, which is averaged out in the structure that is given."]}, "run_times": {"relaxation_and_ground_state": ["r²SCAN single point, 41 runs (13 atoms): from 47 s (256 k-points, light settings) to 9.6 min (256 k-points, spin-polarised, light settings) on 4 vCPUs (AMD EPYC), summing to 2.7 h.", "r²SCAN single point, 26 runs (spin-polarised): from 33 s (13 atoms, 256 k-points, light settings) to 7.8 min (26 atoms, 128 k-points, light settings) on 16 vCPUs (AMD EPYC), summing to 78 min.", "r²SCAN relaxation, 4 runs (spin-polarised): from 3.0 min (13 atoms, 196 k-points, 5 steps) to 5.3 min (26 atoms, 98 k-points, 8 steps) on 16 vCPUs (AMD EPYC), summing to 16 min.", "r²SCAN single point with band energies (13 atoms, 500 k-points, bands at 150 k-points, spin-polarised): 2.9 min on 16 vCPUs (AMD EPYC).", "Together these used 37 vCPU-hours."]}}